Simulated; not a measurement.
{"formula": "CaMg2", "space_group": "P6_3/mmc", "property": "barrier to an atom's migration", "of": {"atom": "Mg", "mechanism": "vacancy", "path": "the easiest that leads in all three directions"}, "method": {"name": "r²SCAN in a supercell, on paths from nudged elastic bands in the learned potential PET-MAD", "program": "The DFT code, with UPET 0.3.1 and ASE 3.30 for the paths", "known_error": "For vacancies in eight pure metals in our tests, plain r²SCAN missed measured barriers by 0.12 eV on average."}, "notes": ["The barrier is the least energy, above the lowest form of one isolated vacancy, at which the hops that were found join into one network in three directions. The energy to make the vacancy, its binding to other defects, and zero-point motion are left out.", "The supercell has 96 atoms and repeats every 12.5 Å, with the crystal's lattice held. The vacancy is neutral, since the crystal is a metal.", "The potential's own figures, the neighbours at the saddle and the size corrections come from structures that the learned potential PET-MAD relaxed and DFT didn't. The potential was trained on r²SCAN.", "Each energy has its own size correction, for the strain between the defect and its periodic copies, which the potential finds in a cell of 288 atoms.", "Within one search, any second potential only recalculates the energies, with no atom moved, and its figures aren't given here.", "An element's sites are numbered in the order in which the structure lists them.", "The search follows a limited number of forms and hops, and can miss a lower path.", "Fixed settings of the search for hops, unless a run says otherwise: BFGS relaxes the defect's forms to 0.015 eV/Å or for 150 steps, whichever comes first. Each hop is first relaxed halfway along, in up to 5 of the roomiest ways past the atoms in between. Only hops that may bear on a barrier, and a few more, get a band, by one of those ways. Another way gets one only if its middle lies below that band's top, so a lower way can be missed. A band starts with 5 to 9 images between its ends, and has springs of 1 eV/Å² and the improved tangent. FIRE moves it to 0.3 eV/Å or for 25 steps, and then, with its top image climbing and looser limits for the others, to 0.04 eV/Å or for 80 steps. A band that passes a resting place is split there. A top image that hasn't settled is then moved on its own, by BFGS. A hop is given up if its ends relax to other places, if over 0.12 eV/Å is left on its top image, or if an atom jumps over 2.2 Å between images. In a larger cell BFGS relaxes each form and saddle to 0.01 eV/Å or for 110 steps, with a saddle kept from moving along its unstable mode, or along its band if none is found. It counts as lost there if its fastest atom's distance to one of its 4 nearest neighbours changes by over 0.3 Å. Any band still running 120 minutes into the search is stopped, and so is any relaxation at 180 minutes.", "Fixed settings of the denser bands in PET-MAD: up to 12 hops that still have no saddle, and may decide the easiest path or the barrier that was asked for, get such bands from two starts, and keep the lower. Those have 7 to 35 images between their ends, whatever number the run has set, and springs of 5 eV/Å². FIRE moves them whole for up to 250 steps, and only then do their top images climb, by BFGS. They are given up 220 minutes into the search, and in this potential the search's other two limits on time are 180 minutes longer than usual.", "Fixed settings of DFT's correction of a hop: it takes up to 10 quasi-Newton steps, which start from the potential's force constants and move no atom over 0.2 Å. They end once the next is predicted to change the energy by under 0.02 eV, or 0.06 after the last that is allowed, and that change is added. A saddle whose first forces reach 0.15 eV/Å (rms) is also tested by a step off it, if any step is left."], "values": {"barrier_in_all_three_directions_eV": 0.66, "hops_calculated_in_DFT": [{"between": "Mg2 and Mg2", "length_Å": 3.08, "direction": "along a", "saddle_above_the_lowest_form_eV": 0.61}, {"between": "Mg2 and Mg1", "length_Å": 3.11, "saddle_above_the_lowest_form_eV": 0.66}], "neighbours_of_the_moving_atom": {"at_the_limiting_saddle": "2 Mg at 2.99 Å and 3 Ca at 3.28 to 3.38 Å", "nearest_other_atom_there": "Mg at 3.80 Å", "nearest_Mg_there_had_they_not_moved": "2.89 Å", "nearest_Mg_when_it_is_on_its_lattice_site": "6 at 3.11 Å"}, "size_correction_in_the_barrier_eV": 0.1, "by_the_learned_potential_alone": {"barrier_in_all_three_directions_eV": null, "energies_along_the_limiting_hop_without_size_correction_eV": [0.05, 0.16, 0.47, 0.59, 0.49, 0.24, 0.08], "limiting_hop_bows_by_Å": 0.2}}, "structure": {"cell": {"a": 6.232, "c": 10.083}, "sites": [["Ca", "4f", "1/3", "2/3", 0.0619], ["Mg", "2a", 0, 0, 0], ["Mg", "6h", 0.8315, 0.663, 0.25]], "relaxed_in": "r²SCAN", "starting_structure": "a measured one from the Crystallography Open Database"}, "ground_state": {"method": "r²SCAN", "program": "dft", "energy_above_hull_meV_per_atom": 0, "magnetic_order": "none"}, "notes_on_the_results": {"notes": ["As the potential relaxes it, without DFT, the vacancy is lowest at Mg2. It is 0.19 eV higher at Mg1.", "For the lowest vacancy, the limiting saddle and the other saddle, DFT's energy is that of a structure which the potential relaxed and DFT didn't, since DFT's forces on it were already small. Only hops between Mg's own sites were tried, though in an alloy a path through another element's may be lower.", "On the potential's vacancy and saddle, r²SCAN found forces of 0.02 eV/Å (rms), for which the change from relaxing, under 0.02 eV, was only estimated.", "Of 3 candidate hops, the potential has a finished band for each. With no correction for the cell's size, it has the limiting hop's top at 0.59 eV. The lowest hop that this calculation left to the potential is one from Mg2 to Mg2, of 3.15 Å along a, with its top at 0.66 eV.", "The easiest path, which crosses the crystal along c, takes 0.56 eV without a size correction, by a calculation that rests partly on structures which only the potential relaxed.", "The potential's own barrier has no value, since the vacancy's forms shift against each other by 0.17 eV between supercells of 96 and 288 atoms. Taken as they stand, its energies give 0.69 eV."]}, "run_times": {"this_property": ["The learned potential PET-MAD, relaxations and nudged elastic bands for a vacancy's hops, then single points of the smaller cell in PET-OMat (95 atoms, at least 3 paths, minima and saddles relaxed again with 287 atoms): 6.2 min on 16 vCPUs (Intel Xeon).", "The learned potential PET-MAD, finite-difference Hessian to precondition DFT's steps, 3 runs (95 atoms): 76 s to 1.9 min each on 4 vCPUs, summing to 4.5 min.", "r²SCAN single point, 3 runs (95 atoms, 32 k-points): 83 s to 2.1 min each on 16 vCPUs (AMD EPYC), summing to 5.0 min.", "Together these used 3.3 vCPU-hours."]}}